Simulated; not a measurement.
{"formula": "Sc3PdAl2", "space_group": "P4/mmm", "property": "Bader charges", "method": {"name": "r²SCAN, with Bader's analysis of the density", "program": "our DFT code", "known_error": "In our tests on over 100 crystals, our DFT code's and VASP's mean charges of an element differed by 0.01 e in the median, and by about 0.3 e at most, in perchlorates, where our DFT code's match a calculation with all the electrons."}, "notes": ["Sites are numbered by element in the order of the structure's list, and are given only where an element's atoms differ by 0.05 e or more.", "A Bader charge is not an oxidation state: in a salt it's usually smaller, and in an alloy it also counts how the atoms share the space.", "Our own script averages the atoms' charges, and gives any maximum of the density on a bond between two like atoms of a non-metal or metalloid to those atoms.", "Electrons between the atoms, as in an electride, count as an atom's unless the density has a maximum there."], "structure": {"cell": {"a": 3.372, "c": 9.922}, "sites": [["Sc", "1a", 0, 0, 0], ["Sc", "2g", 0, 0, 0.3418], ["Pd", "1d", 0.5, 0.5, 0.5], ["Al", "2h", 0.5, 0.5, 0.1702]], "relaxed_in": "r²SCAN", "starting_structure": "a calculated one from the Alexandria database"}, "values": {"mean_charges_e": {"Sc": 1.41, "Pd": -1.77, "Al": -1.23}, "charges_of_unlike_sites_e": {"Sc1": 1.3, "Sc2": 1.47}, "mean_basin_volumes_Å3": {"Sc": 12.0, "Pd": 26.0, "Al": 25.4}}, "ground_state": {"method": "r²SCAN", "program": "our DFT code", "energy_above_hull_meV_per_atom": 22, "magnetic_order": "none"}, "run_times": {"this_property": ["Our DFT code, r²SCAN single point with Bader charges (6 atoms, 768 k-points): 11 s on 4 vCPUs (AMD EPYC)."]}}